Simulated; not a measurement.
{"formula": "CaSnN2", "space_group": "Pna2_1", "property": "Bader charges", "method": {"name": "r²SCAN, with Bader's analysis of the density", "program": "our DFT code", "known_error": "In our tests on over 100 crystals, our DFT code's and VASP's mean charges of an element differed by 0.01 e in the median, and by about 0.3 e at most, in perchlorates, where our DFT code's match a calculation with all the electrons."}, "notes": ["A Bader charge is not an oxidation state: in a salt it's usually smaller, and in an alloy it also counts how the atoms share the space.", "Our own script averages the atoms' charges, and gives any maximum of the density on a bond between two like atoms of a non-metal or metalloid to those atoms.", "The values leave out spin–orbit coupling.", "The remaining notes are on the crystal's structure and ground state.", "The gap in r²SCAN is typically 20 to 30% too narrow, by our tests."], "structure": {"cell": {"a": 6.11, "b": 7.708, "c": 5.603}, "sites": [["Ca", "4a", 0.0824, 0.1229, 0], ["Sn", "4a", 0.0695, 0.6271, 0.0167], ["N", "4a", 0.0487, 0.6031, 0.3849], ["N", "4a", 0.0997, 0.1471, 0.4303]], "relaxed_in": "r²SCAN", "starting_structure": "a calculated one from the Materials Project"}, "values": {"mean_charges_e": {"Ca": 1.5, "Sn": 1.95, "N": -1.73}, "mean_basin_volumes_Å3": {"Ca": 13.4, "Sn": 15.2, "N": 18.7}}, "ground_state": {"method": "r²SCAN", "program": "our DFT code", "energy_above_hull_meV_per_atom": 25, "magnetic_order": "none"}, "notes_on_the_results": {"notes": ["The remaining notes are on the crystal's structure and ground state.", "The crystal lies 25 meV per atom above another structure of this formula, one from Alexandria in space group R-3m."]}, "run_times": {"this_property": ["Our DFT code, r²SCAN single point with Bader charges (16 atoms, 150 k-points): 31 s on 4 vCPUs (AMD EPYC)."]}}